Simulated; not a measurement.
{"series": "A free film of Hf0.5Zr0.5O2 with faces that come from the fluorite cube's {100}, 6 layers of cations thick, at its crystal's own lattice, with 1 × (HCl taken up) on each face of the cell", "what_changes": "the phase and its face", "about": "These values are gathered from the members' own records, and the series may have further members that aren't given here. A pair of members is compared in the methods that have both. The methods disagree on it if two put it in opposite orders, each by more than any stated margin, and it's otherwise too close to tell if one is within that margin. Signs are counted likewise. A percentage is null where the mean size is within the margin. Agreement between methods doesn't show that they're right.", "quantities": [{"quantity": "the mean surface energy of its two faces, against free HCl at 0 K, in J/m²", "methods_and_checks": ["Single points, in VASP unless another code is named, on r²SCAN+rVV10 structures that the learned potential PET-MAD searched, at 0 K with static nuclei. One-shot HSE06 is HSE06's energy and levels on r²SCAN+rVV10's orbitals, without self-consistency. It hasn't been checked against measurements. A search with twice the effort, from another seed, found a lower form, by over 0.02 J/m², in 3 of 34 films with an ending or moved ions that keep their phase. The largest gain was 0.09 J/m², or 8% of their mean surface energy. The records give the forms so found, but a film with no such start may have missed as much."], "members": [{"member": "antipolar orthorhombic (Pbca), (100)", "note": "The bare film that its change counts from is only metastable, 0.36 J/m² over one that has left the phase, in r²SCAN+rVV10.", "r²SCAN+rVV10": 0.895, "r²SCAN": 0.77, "PBEsol": 0.664, "LDA": 0.645, "one-shot HSE06": 0.723, "HSE06": 0.718}, {"member": "monoclinic (P2₁/c), (001)", "r²SCAN+rVV10": 0.595, "r²SCAN": 0.474, "PBEsol": 0.462, "LDA": 0.489, "one-shot HSE06": 0.425, "HSE06": 0.424}, {"member": "monoclinic (P2₁/c), (010)", "note": "It lies on another cut of the crystal than the one that breaks the fewest bonds, on which it ended higher or left its phase. Its cut leaves part of a rumpled layer on each face, so each of its layers here joins parts of two. Like films may lie on either cut, and a difference between them can be mainly due to that. The bare film that its change counts from lies on another cut of the crystal, so that change includes rearranging the film from one cut to the other.", "r²SCAN+rVV10": 0.599, "r²SCAN": 0.436, "PBEsol": 0.386, "LDA": 0.456, "one-shot HSE06": 0.328, "HSE06": 0.324}, {"member": "monoclinic (P2₁/c), (100)", "note": "It was cut through a plane of cations, which left at least one face grooved or stepped, with its outer plane only partly filled. Its layers here are equal groups of cations in order of their heights as cut, and one may span two planes. It lies on another cut of the crystal than the one that breaks the fewest bonds, on which it ended higher or left its phase. Like films may lie on either cut, and a difference between them can be mainly due to that. The bare film that its change counts from lies on another cut of the crystal, so that change includes rearranging the film from one cut to the other. Its cut leaves two unlike faces.", "r²SCAN+rVV10": 0.807, "r²SCAN": 0.644, "PBEsol": 0.599, "LDA": 0.682, "one-shot HSE06": 0.547, "HSE06": 0.542}, {"member": "polar orthorhombic (Pca2₁), (001)", "note": "It has left its phase, as it was cut, and its middle fits the monoclinic (P2₁/c) crystal."}, {"member": "polar orthorhombic (Pca2₁), (010)", "note": "The bare film that its change counts from is only metastable, 0.40 J/m² over one that has left the phase, in r²SCAN+rVV10.", "r²SCAN+rVV10": 0.856, "r²SCAN": 0.739, "PBEsol": 0.634, "LDA": 0.611, "one-shot HSE06": 0.696, "HSE06": 0.691}, {"member": "polar orthorhombic (Pca2₁), (100)", "note": "The bare film that its change counts from is only metastable, 0.04 J/m² over one that has left the phase, in r²SCAN+rVV10.", "r²SCAN+rVV10": 0.774, "r²SCAN": 0.651, "PBEsol": 0.536, "LDA": 0.499, "one-shot HSE06": 0.6, "HSE06": 0.595}, {"member": "tetragonal (P4₂/nmc), (001)", "note": "It has left its phase, as it was cut, and its middle fits the monoclinic (P2₁/c) crystal. The bare film that its change counts from is only metastable, 0.13 J/m² over one that has left the phase, in r²SCAN+rVV10."}], "agreement": {"margin": 0.02, "all methods": {"on_each_member's_sign": {"agree": 6, "disagree": 0}, "on_each_pair's_order": {"agree": 10, "disagree": 3, "too_close_to_tell": 2}}, "r²SCAN against r²SCAN+rVV10": {"on_each_member's_sign": {"agree": 6, "disagree": 0}, "on_each_pair's_order": {"agree": 13, "disagree": 0, "too_close_to_tell": 2}, "mean_difference": -0.135, "mean_absolute_difference_as_percent_of_the_mean_size": 17.9, "mean_absolute_difference_in_changes_between_members_as_percent_of_their_mean_size": 15.5}, "PBEsol against r²SCAN+rVV10": {"on_each_member's_sign": {"agree": 6, "disagree": 0}, "on_each_pair's_order": {"agree": 14, "disagree": 0, "too_close_to_tell": 1}, "mean_difference": -0.207, "mean_absolute_difference_as_percent_of_the_mean_size": 27.5, "mean_absolute_difference_in_changes_between_members_as_percent_of_their_mean_size": 26.2}, "LDA against r²SCAN+rVV10": {"on_each_member's_sign": {"agree": 6, "disagree": 0}, "on_each_pair's_order": {"agree": 11, "disagree": 2, "too_close_to_tell": 2}, "mean_difference": -0.191, "mean_absolute_difference_as_percent_of_the_mean_size": 25.3, "mean_absolute_difference_in_changes_between_members_as_percent_of_their_mean_size": 57.4}, "one-shot HSE06 against r²SCAN+rVV10": {"on_each_member's_sign": {"agree": 6, "disagree": 0}, "on_each_pair's_order": {"agree": 13, "disagree": 1, "too_close_to_tell": 1}, "mean_difference": -0.201, "mean_absolute_difference_as_percent_of_the_mean_size": 26.7, "mean_absolute_difference_in_changes_between_members_as_percent_of_their_mean_size": 35.9}, "HSE06 against r²SCAN+rVV10": {"on_each_member's_sign": {"agree": 6, "disagree": 0}, "on_each_pair's_order": {"agree": 13, "disagree": 1, "too_close_to_tell": 1}, "mean_difference": -0.205, "mean_absolute_difference_as_percent_of_the_mean_size": 27.2, "mean_absolute_difference_in_changes_between_members_as_percent_of_their_mean_size": 36.2}}}, {"quantity": "the film's energy over the compound's usual crystal, against free HCl at 0 K, in meV per cation", "methods_and_checks": ["Single points, in VASP unless another code is named, on r²SCAN+rVV10 structures that the learned potential PET-MAD searched, at 0 K with static nuclei. One-shot HSE06 is HSE06's energy and levels on r²SCAN+rVV10's orbitals, without self-consistency. It hasn't been checked against measurements. A search with twice the effort, from another seed, found a lower form, by over 0.02 J/m², in 3 of 34 films with an ending or moved ions that keep their phase. The largest gain was 0.09 J/m², or 8% of their mean surface energy. The records give the forms so found, but a film with no such start may have missed as much."], "members": [{"member": "antipolar orthorhombic (Pbca), (100)", "note": "The bare film that its change counts from is only metastable, 0.36 J/m² over one that has left the phase, in r²SCAN+rVV10.", "r²SCAN+rVV10": 268.4, "r²SCAN": 253.3, "PBEsol": 224.2, "LDA": 204.8, "one-shot HSE06": 254.4, "HSE06": 253.5}, {"member": "monoclinic (P2₁/c), (001)", "r²SCAN+rVV10": 165.0, "r²SCAN": 131.6, "PBEsol": 127.9, "LDA": 135.6, "one-shot HSE06": 117.8, "HSE06": 117.5}, {"member": "monoclinic (P2₁/c), (010)", "note": "It lies on another cut of the crystal than the one that breaks the fewest bonds, on which it ended higher or left its phase. Its cut leaves part of a rumpled layer on each face, so each of its layers here joins parts of two. Like films may lie on either cut, and a difference between them can be mainly due to that. The bare film that its change counts from lies on another cut of the crystal, so that change includes rearranging the film from one cut to the other.", "r²SCAN+rVV10": 165.6, "r²SCAN": 120.6, "PBEsol": 106.6, "LDA": 125.9, "one-shot HSE06": 90.5, "HSE06": 89.4}, {"member": "monoclinic (P2₁/c), (100)", "note": "It was cut through a plane of cations, which left at least one face grooved or stepped, with its outer plane only partly filled. Its layers here are equal groups of cations in order of their heights as cut, and one may span two planes. It lies on another cut of the crystal than the one that breaks the fewest bonds, on which it ended higher or left its phase. Like films may lie on either cut, and a difference between them can be mainly due to that. The bare film that its change counts from lies on another cut of the crystal, so that change includes rearranging the film from one cut to the other. Its cut leaves two unlike faces.", "r²SCAN+rVV10": 230.4, "r²SCAN": 183.7, "PBEsol": 171.1, "LDA": 194.7, "one-shot HSE06": 156.2, "HSE06": 154.8}, {"member": "polar orthorhombic (Pca2₁), (001)", "note": "It has left its phase, as it was cut, and its middle fits the monoclinic (P2₁/c) crystal.", "r²SCAN+rVV10": 171.9, "r²SCAN": 142.4, "PBEsol": 128.9, "LDA": 128.0, "one-shot HSE06": 132.2, "HSE06": 131.9}, {"member": "polar orthorhombic (Pca2₁), (010)", "note": "The bare film that its change counts from is only metastable, 0.40 J/m² over one that has left the phase, in r²SCAN+rVV10.", "r²SCAN+rVV10": 275.3, "r²SCAN": 258.9, "PBEsol": 230.4, "LDA": 212.1, "one-shot HSE06": 258.4, "HSE06": 257.4}, {"member": "polar orthorhombic (Pca2₁), (100)", "note": "The bare film that its change counts from is only metastable, 0.04 J/m² over one that has left the phase, in r²SCAN+rVV10.", "r²SCAN+rVV10": 244.1, "r²SCAN": 227.4, "PBEsol": 197.4, "LDA": 175.7, "one-shot HSE06": 225.2, "HSE06": 224.4}, {"member": "tetragonal (P4₂/nmc), (001)", "note": "It has left its phase, as it was cut, and its middle fits the monoclinic (P2₁/c) crystal. The bare film that its change counts from is only metastable, 0.13 J/m² over one that has left the phase, in r²SCAN+rVV10.", "r²SCAN+rVV10": 203.5, "r²SCAN": 173.6, "PBEsol": 162.9, "LDA": 153.5, "one-shot HSE06": 153.1, "HSE06": 152.4}], "agreement": {"margin": 3.0, "all methods": {"on_each_member's_sign": {"agree": 8, "disagree": 0}, "on_each_pair's_order": {"agree": 23, "disagree": 2, "too_close_to_tell": 3}}, "r²SCAN against r²SCAN+rVV10": {"on_each_member's_sign": {"agree": 8, "disagree": 0}, "on_each_pair's_order": {"agree": 27, "disagree": 0, "too_close_to_tell": 1}, "mean_difference": -29.1, "mean_absolute_difference_as_percent_of_the_mean_size": 13.5, "mean_absolute_difference_in_changes_between_members_as_percent_of_their_mean_size": 27.1}, "PBEsol against r²SCAN+rVV10": {"on_each_member's_sign": {"agree": 8, "disagree": 0}, "on_each_pair's_order": {"agree": 26, "disagree": 0, "too_close_to_tell": 2}, "mean_difference": -46.8, "mean_absolute_difference_as_percent_of_the_mean_size": 21.7, "mean_absolute_difference_in_changes_between_members_as_percent_of_their_mean_size": 16.9}, "LDA against r²SCAN+rVV10": {"on_each_member's_sign": {"agree": 8, "disagree": 0}, "on_each_pair's_order": {"agree": 24, "disagree": 2, "too_close_to_tell": 2}, "mean_difference": -49.2, "mean_absolute_difference_as_percent_of_the_mean_size": 22.8, "mean_absolute_difference_in_changes_between_members_as_percent_of_their_mean_size": 32.0}, "one-shot HSE06 against r²SCAN+rVV10": {"on_each_member's_sign": {"agree": 8, "disagree": 0}, "on_each_pair's_order": {"agree": 27, "disagree": 0, "too_close_to_tell": 1}, "mean_difference": -42.1, "mean_absolute_difference_as_percent_of_the_mean_size": 19.5, "mean_absolute_difference_in_changes_between_members_as_percent_of_their_mean_size": 53.4}, "HSE06 against r²SCAN+rVV10": {"on_each_member's_sign": {"agree": 8, "disagree": 0}, "on_each_pair's_order": {"agree": 26, "disagree": 0, "too_close_to_tell": 2}, "mean_difference": -42.9, "mean_absolute_difference_as_percent_of_the_mean_size": 19.9, "mean_absolute_difference_in_changes_between_members_as_percent_of_their_mean_size": 53.6}}}, {"quantity": "the film's gap, in eV", "methods_and_checks": ["Single points, in VASP unless another code is named, on r²SCAN+rVV10 structures that the learned potential PET-MAD searched, at 0 K with static nuclei. One-shot HSE06 is HSE06's energy and levels on r²SCAN+rVV10's orbitals, without self-consistency. The crystals' ionisation energies in HSE06, one-shot or self-consistent, against 9 from photoemission on oxides and GaN: 7% off on average (our mark is 10%), and 3 are too large in size; the changes between them are 71% off (mark 50%), and 24 of 27 go the right way. This missed our marks. A search with twice the effort, from another seed, found a lower form, by over 0.02 J/m², in 3 of 34 films with an ending or moved ions that keep their phase. The largest gain was 0.09 J/m², or 8% of their mean surface energy. The records give the forms so found, but a film with no such start may have missed as much. With hydrogen on the faces, the levels depend on which of several nearly tied arrangements is lowest. In 33 of our first 94 watered films with several forms, those within 0.1 eV of each other differed by over 0.5 eV in the vacuum's step, and by up to 1.9 eV, or 30% of an ionisation energy. One-shot gaps are wider than self-consistent ones by 10% in TiO2, 32% in CeO2, and within 5% of them in our other compounds that had both."], "members": [{"member": "antipolar orthorhombic (Pbca), (100)", "note": "The bare film that its change counts from is only metastable, 0.36 J/m² over one that has left the phase, in r²SCAN+rVV10.", "r²SCAN+rVV10": 3.95, "one-shot HSE06": 5.11, "HSE06": 4.98}, {"member": "monoclinic (P2₁/c), (001)", "r²SCAN+rVV10": 3.96, "one-shot HSE06": 5.13, "HSE06": 4.99}, {"member": "monoclinic (P2₁/c), (010)", "note": "It lies on another cut of the crystal than the one that breaks the fewest bonds, on which it ended higher or left its phase. Its cut leaves part of a rumpled layer on each face, so each of its layers here joins parts of two. Like films may lie on either cut, and a difference between them can be mainly due to that. The bare film that its change counts from lies on another cut of the crystal, so that change includes rearranging the film from one cut to the other.", "r²SCAN+rVV10": 4.51, "one-shot HSE06": 5.7, "HSE06": 5.61}, {"member": "monoclinic (P2₁/c), (100)", "note": "It was cut through a plane of cations, which left at least one face grooved or stepped, with its outer plane only partly filled. Its layers here are equal groups of cations in order of their heights as cut, and one may span two planes. It lies on another cut of the crystal than the one that breaks the fewest bonds, on which it ended higher or left its phase. Like films may lie on either cut, and a difference between them can be mainly due to that. The bare film that its change counts from lies on another cut of the crystal, so that change includes rearranging the film from one cut to the other. Its cut leaves two unlike faces.", "r²SCAN+rVV10": 4.31, "one-shot HSE06": 5.54, "HSE06": 5.39}, {"member": "polar orthorhombic (Pca2₁), (001)", "note": "It has left its phase, as it was cut, and its middle fits the monoclinic (P2₁/c) crystal.", "r²SCAN+rVV10": 3.95, "one-shot HSE06": 5.09, "HSE06": 4.97}, {"member": "polar orthorhombic (Pca2₁), (010)", "note": "The bare film that its change counts from is only metastable, 0.40 J/m² over one that has left the phase, in r²SCAN+rVV10.", "r²SCAN+rVV10": 3.97, "one-shot HSE06": 5.13, "HSE06": 5.0}, {"member": "polar orthorhombic (Pca2₁), (100)", "note": "The bare film that its change counts from is only metastable, 0.04 J/m² over one that has left the phase, in r²SCAN+rVV10.", "r²SCAN+rVV10": 3.77, "one-shot HSE06": 4.92, "HSE06": 4.79}, {"member": "tetragonal (P4₂/nmc), (001)", "note": "It has left its phase, as it was cut, and its middle fits the monoclinic (P2₁/c) crystal. The bare film that its change counts from is only metastable, 0.13 J/m² over one that has left the phase, in r²SCAN+rVV10.", "r²SCAN+rVV10": 3.93, "one-shot HSE06": 5.08, "HSE06": 4.94}], "agreement": {"margin": 0.05, "all methods": {"on_each_member's_sign": {"agree": 8, "disagree": 0}, "on_each_pair's_order": {"agree": 18, "disagree": 0, "too_close_to_tell": 10}}, "one-shot HSE06 against r²SCAN+rVV10": {"on_each_member's_sign": {"agree": 8, "disagree": 0}, "on_each_pair's_order": {"agree": 18, "disagree": 0, "too_close_to_tell": 10}, "mean_difference": 1.17, "mean_absolute_difference_as_percent_of_the_mean_size": 28.9, "mean_absolute_difference_in_changes_between_members_as_percent_of_their_mean_size": 12.4}, "HSE06 against r²SCAN+rVV10": {"on_each_member's_sign": {"agree": 8, "disagree": 0}, "on_each_pair's_order": {"agree": 18, "disagree": 0, "too_close_to_tell": 10}, "mean_difference": 1.04, "mean_absolute_difference_as_percent_of_the_mean_size": 25.7, "mean_absolute_difference_in_changes_between_members_as_percent_of_their_mean_size": 13.4}}}, {"quantity": "the crystal's ionisation energy through the film's faces, as their mean, in eV", "methods_and_checks": ["Single points, in VASP unless another code is named, on r²SCAN+rVV10 structures that the learned potential PET-MAD searched, at 0 K with static nuclei. One-shot HSE06 is HSE06's energy and levels on r²SCAN+rVV10's orbitals, without self-consistency. The crystals' ionisation energies in HSE06, one-shot or self-consistent, against 9 from photoemission on oxides and GaN: 7% off on average (our mark is 10%), and 3 are too large in size; the changes between them are 71% off (mark 50%), and 24 of 27 go the right way. This missed our marks. A search with twice the effort, from another seed, found a lower form, by over 0.02 J/m², in 3 of 34 films with an ending or moved ions that keep their phase. The largest gain was 0.09 J/m², or 8% of their mean surface energy. The records give the forms so found, but a film with no such start may have missed as much. With hydrogen on the faces, the levels depend on which of several nearly tied arrangements is lowest. In 33 of our first 94 watered films with several forms, those within 0.1 eV of each other differed by over 0.5 eV in the vacuum's step, and by up to 1.9 eV, or 30% of an ionisation energy. One-shot gaps are wider than self-consistent ones by 10% in TiO2, 32% in CeO2, and within 5% of them in our other compounds that had both."], "members": [{"member": "antipolar orthorhombic (Pbca), (100)", "note": "The bare film that its change counts from is only metastable, 0.36 J/m² over one that has left the phase, in r²SCAN+rVV10.", "r²SCAN+rVV10": 8.37, "one-shot HSE06": 9.13, "HSE06": 9.14}, {"member": "monoclinic (P2₁/c), (001)", "r²SCAN+rVV10": 7.79, "one-shot HSE06": 8.53, "HSE06": 8.52}, {"member": "monoclinic (P2₁/c), (010)", "note": "It lies on another cut of the crystal than the one that breaks the fewest bonds, on which it ended higher or left its phase. Its cut leaves part of a rumpled layer on each face, so each of its layers here joins parts of two. Like films may lie on either cut, and a difference between them can be mainly due to that. The bare film that its change counts from lies on another cut of the crystal, so that change includes rearranging the film from one cut to the other.", "r²SCAN+rVV10": 8.35, "one-shot HSE06": 9.08, "HSE06": 9.07}, {"member": "monoclinic (P2₁/c), (100)", "note": "It was cut through a plane of cations, which left at least one face grooved or stepped, with its outer plane only partly filled. Its layers here are equal groups of cations in order of their heights as cut, and one may span two planes. It lies on another cut of the crystal than the one that breaks the fewest bonds, on which it ended higher or left its phase. Like films may lie on either cut, and a difference between them can be mainly due to that. The bare film that its change counts from lies on another cut of the crystal, so that change includes rearranging the film from one cut to the other. Its cut leaves two unlike faces.", "r²SCAN+rVV10": 8.25, "one-shot HSE06": 8.98, "HSE06": 8.98}, {"member": "polar orthorhombic (Pca2₁), (001)", "note": "It has left its phase, as it was cut, and its middle fits the monoclinic (P2₁/c) crystal."}, {"member": "polar orthorhombic (Pca2₁), (010)", "note": "The bare film that its change counts from is only metastable, 0.40 J/m² over one that has left the phase, in r²SCAN+rVV10.", "r²SCAN+rVV10": 8.27, "one-shot HSE06": 9.02, "HSE06": 9.04}, {"member": "polar orthorhombic (Pca2₁), (100)", "note": "The bare film that its change counts from is only metastable, 0.04 J/m² over one that has left the phase, in r²SCAN+rVV10.", "r²SCAN+rVV10": 8.45, "one-shot HSE06": 9.2, "HSE06": 9.2}, {"member": "tetragonal (P4₂/nmc), (001)", "note": "It has left its phase, as it was cut, and its middle fits the monoclinic (P2₁/c) crystal. The bare film that its change counts from is only metastable, 0.13 J/m² over one that has left the phase, in r²SCAN+rVV10."}], "agreement": {"margin": 0.05, "all methods": {"on_each_member's_sign": {"agree": 6, "disagree": 0}, "on_each_pair's_order": {"agree": 12, "disagree": 0, "too_close_to_tell": 3}}, "one-shot HSE06 against r²SCAN+rVV10": {"on_each_member's_sign": {"agree": 6, "disagree": 0}, "on_each_pair's_order": {"agree": 13, "disagree": 0, "too_close_to_tell": 2}, "mean_difference": 0.743, "mean_absolute_difference_as_percent_of_the_mean_size": 9.0, "mean_absolute_difference_in_changes_between_members_as_percent_of_their_mean_size": 5.9}, "HSE06 against r²SCAN+rVV10": {"on_each_member's_sign": {"agree": 6, "disagree": 0}, "on_each_pair's_order": {"agree": 12, "disagree": 0, "too_close_to_tell": 3}, "mean_difference": 0.745, "mean_absolute_difference_as_percent_of_the_mean_size": 9.0, "mean_absolute_difference_in_changes_between_members_as_percent_of_their_mean_size": 10.4}}}, {"quantity": "the energy of the change from the bare film, against free HCl at 0 K, in eV for each (HCl taken up)", "methods_and_checks": ["Single points, in VASP unless another code is named, on r²SCAN+rVV10 structures that the learned potential PET-MAD searched, at 0 K with static nuclei. One-shot HSE06 is HSE06's energy and levels on r²SCAN+rVV10's orbitals, without self-consistency. It hasn't been checked against measurements. A search with twice the effort, from another seed, found a lower form, by over 0.02 J/m², in 3 of 34 films with an ending or moved ions that keep their phase. The largest gain was 0.09 J/m², or 8% of their mean surface energy. The records give the forms so found, but a film with no such start may have missed as much."], "members": [{"member": "antipolar orthorhombic (Pbca), (100)", "note": "The bare film that its change counts from is only metastable, 0.36 J/m² over one that has left the phase, in r²SCAN+rVV10.", "r²SCAN+rVV10": -2.218, "r²SCAN": -2.012, "PBEsol": -1.929, "LDA": -2.328, "one-shot HSE06": -1.862, "HSE06": -1.862}, {"member": "monoclinic (P2₁/c), (001)", "r²SCAN+rVV10": -2.208, "r²SCAN": -1.985, "PBEsol": -1.922, "LDA": -2.353, "one-shot HSE06": -1.856, "HSE06": -1.854}, {"member": "monoclinic (P2₁/c), (010)", "note": "It lies on another cut of the crystal than the one that breaks the fewest bonds, on which it ended higher or left its phase. Its cut leaves part of a rumpled layer on each face, so each of its layers here joins parts of two. Like films may lie on either cut, and a difference between them can be mainly due to that. The bare film that its change counts from lies on another cut of the crystal, so that change includes rearranging the film from one cut to the other.", "r²SCAN+rVV10": -1.805, "r²SCAN": -1.705, "PBEsol": -1.675, "LDA": -1.976, "one-shot HSE06": -1.704, "HSE06": -1.71}, {"member": "monoclinic (P2₁/c), (100)", "note": "It was cut through a plane of cations, which left at least one face grooved or stepped, with its outer plane only partly filled. Its layers here are equal groups of cations in order of their heights as cut, and one may span two planes. It lies on another cut of the crystal than the one that breaks the fewest bonds, on which it ended higher or left its phase. Like films may lie on either cut, and a difference between them can be mainly due to that. The bare film that its change counts from lies on another cut of the crystal, so that change includes rearranging the film from one cut to the other. Its cut leaves two unlike faces.", "r²SCAN+rVV10": -2.153, "r²SCAN": -2.042, "PBEsol": -1.88, "LDA": -2.116, "one-shot HSE06": -2.005, "HSE06": -2.008}, {"member": "polar orthorhombic (Pca2₁), (010)", "note": "The bare film that its change counts from is only metastable, 0.40 J/m² over one that has left the phase, in r²SCAN+rVV10.", "r²SCAN+rVV10": -2.23, "r²SCAN": -2.026, "PBEsol": -1.941, "LDA": -2.343, "one-shot HSE06": -1.885, "HSE06": -1.886}, {"member": "polar orthorhombic (Pca2₁), (100)", "note": "The bare film that its change counts from is only metastable, 0.04 J/m² over one that has left the phase, in r²SCAN+rVV10.", "r²SCAN+rVV10": -1.75, "r²SCAN": -1.513, "PBEsol": -1.604, "LDA": -2.106, "one-shot HSE06": -1.356, "HSE06": -1.359}, {"member": "tetragonal (P4₂/nmc), (001)", "note": "It has left its phase, as it was cut, and its middle fits the monoclinic (P2₁/c) crystal. The bare film that its change counts from is only metastable, 0.13 J/m² over one that has left the phase, in r²SCAN+rVV10.", "r²SCAN+rVV10": -2.07, "r²SCAN": -1.923, "PBEsol": -1.894, "LDA": -2.312, "one-shot HSE06": -1.911, "HSE06": -1.909}], "agreement": {"margin": 0.03, "all methods": {"on_each_member's_sign": {"agree": 7, "disagree": 0}, "on_each_pair's_order": {"agree": 9, "disagree": 7, "too_close_to_tell": 5}}, "r²SCAN against r²SCAN+rVV10": {"on_each_member's_sign": {"agree": 7, "disagree": 0}, "on_each_pair's_order": {"agree": 15, "disagree": 1, "too_close_to_tell": 5}, "mean_difference": 0.175, "mean_absolute_difference_as_percent_of_the_mean_size": 8.5, "mean_absolute_difference_in_changes_between_members_as_percent_of_their_mean_size": 28.9}, "PBEsol against r²SCAN+rVV10": {"on_each_member's_sign": {"agree": 7, "disagree": 0}, "on_each_pair's_order": {"agree": 16, "disagree": 0, "too_close_to_tell": 5}, "mean_difference": 0.227, "mean_absolute_difference_as_percent_of_the_mean_size": 11.0, "mean_absolute_difference_in_changes_between_members_as_percent_of_their_mean_size": 36.3}, "LDA against r²SCAN+rVV10": {"on_each_member's_sign": {"agree": 7, "disagree": 0}, "on_each_pair's_order": {"agree": 14, "disagree": 2, "too_close_to_tell": 5}, "mean_difference": -0.157, "mean_absolute_difference_as_percent_of_the_mean_size": 8.1, "mean_absolute_difference_in_changes_between_members_as_percent_of_their_mean_size": 62.4}, "one-shot HSE06 against r²SCAN+rVV10": {"on_each_member's_sign": {"agree": 7, "disagree": 0}, "on_each_pair's_order": {"agree": 12, "disagree": 5, "too_close_to_tell": 4}, "mean_difference": 0.265, "mean_absolute_difference_as_percent_of_the_mean_size": 12.9, "mean_absolute_difference_in_changes_between_members_as_percent_of_their_mean_size": 61.9}, "HSE06 against r²SCAN+rVV10": {"on_each_member's_sign": {"agree": 7, "disagree": 0}, "on_each_pair's_order": {"agree": 12, "disagree": 5, "too_close_to_tell": 4}, "mean_difference": 0.264, "mean_absolute_difference_as_percent_of_the_mean_size": 12.8, "mean_absolute_difference_in_changes_between_members_as_percent_of_their_mean_size": 62.5}}}, {"quantity": "the mean surface stress, in N/m", "methods_and_checks": ["Single points, in VASP unless another code is named, on r²SCAN+rVV10 structures that the learned potential PET-MAD searched, at 0 K with static nuclei. One-shot HSE06 is HSE06's energy and levels on r²SCAN+rVV10's orbitals, without self-consistency. It hasn't been checked against measurements. A search with twice the effort, from another seed, found a lower form, by over 0.02 J/m², in 3 of 34 films with an ending or moved ions that keep their phase. The largest gain was 0.09 J/m², or 8% of their mean surface energy. The records give the forms so found, but a film with no such start may have missed as much."], "members": [{"member": "antipolar orthorhombic (Pbca), (100)", "note": "The bare film that its change counts from is only metastable, 0.36 J/m² over one that has left the phase, in r²SCAN+rVV10.", "r²SCAN+rVV10": -1.2}, {"member": "monoclinic (P2₁/c), (001)", "r²SCAN+rVV10": -0.31}, {"member": "monoclinic (P2₁/c), (010)", "note": "It lies on another cut of the crystal than the one that breaks the fewest bonds, on which it ended higher or left its phase. Its cut leaves part of a rumpled layer on each face, so each of its layers here joins parts of two. Like films may lie on either cut, and a difference between them can be mainly due to that. The bare film that its change counts from lies on another cut of the crystal, so that change includes rearranging the film from one cut to the other.", "r²SCAN+rVV10": -1.2}, {"member": "monoclinic (P2₁/c), (100)", "note": "It was cut through a plane of cations, which left at least one face grooved or stepped, with its outer plane only partly filled. Its layers here are equal groups of cations in order of their heights as cut, and one may span two planes. It lies on another cut of the crystal than the one that breaks the fewest bonds, on which it ended higher or left its phase. Like films may lie on either cut, and a difference between them can be mainly due to that. The bare film that its change counts from lies on another cut of the crystal, so that change includes rearranging the film from one cut to the other. Its cut leaves two unlike faces.", "r²SCAN+rVV10": -0.89}, {"member": "polar orthorhombic (Pca2₁), (001)", "note": "It has left its phase, as it was cut, and its middle fits the monoclinic (P2₁/c) crystal."}, {"member": "polar orthorhombic (Pca2₁), (010)", "note": "The bare film that its change counts from is only metastable, 0.40 J/m² over one that has left the phase, in r²SCAN+rVV10.", "r²SCAN+rVV10": -1.26}, {"member": "polar orthorhombic (Pca2₁), (100)", "note": "The bare film that its change counts from is only metastable, 0.04 J/m² over one that has left the phase, in r²SCAN+rVV10.", "r²SCAN+rVV10": -2.06}, {"member": "tetragonal (P4₂/nmc), (001)", "note": "It has left its phase, as it was cut, and its middle fits the monoclinic (P2₁/c) crystal. The bare film that its change counts from is only metastable, 0.13 J/m² over one that has left the phase, in r²SCAN+rVV10."}]}, {"quantity": "the vacuum's level beside the polarisation's negative face, over that beside its positive one, in eV", "methods_and_checks": ["Single points, in VASP unless another code is named, on r²SCAN+rVV10 structures that the learned potential PET-MAD searched, at 0 K with static nuclei. One-shot HSE06 is HSE06's energy and levels on r²SCAN+rVV10's orbitals, without self-consistency. It hasn't been checked against measurements. A search with twice the effort, from another seed, found a lower form, by over 0.02 J/m², in 3 of 34 films with an ending or moved ions that keep their phase. The largest gain was 0.09 J/m², or 8% of their mean surface energy. The records give the forms so found, but a film with no such start may have missed as much. With hydrogen on the faces, the levels depend on which of several nearly tied arrangements is lowest. In 33 of our first 94 watered films with several forms, those within 0.1 eV of each other differed by over 0.5 eV in the vacuum's step, and by up to 1.9 eV, or 30% of an ionisation energy."], "members": [{"member": "polar orthorhombic (Pca2₁), (001)", "note": "It has left its phase, as it was cut, and its middle fits the monoclinic (P2₁/c) crystal.", "r²SCAN+rVV10": -0.41, "r²SCAN": -0.41, "PBEsol": -0.4, "LDA": -0.42}, {"member": "polar orthorhombic (Pca2₁), (100)", "note": "The bare film that its change counts from is only metastable, 0.04 J/m² over one that has left the phase, in r²SCAN+rVV10.", "r²SCAN+rVV10": 0.22, "r²SCAN": 0.22, "PBEsol": 0.2, "LDA": 0.19}], "agreement": {"margin": 0.05, "all methods": {"on_each_member's_sign": {"agree": 2, "disagree": 0}, "on_each_pair's_order": {"agree": 1, "disagree": 0}}, "r²SCAN against r²SCAN+rVV10": {"on_each_member's_sign": {"agree": 2, "disagree": 0}, "on_each_pair's_order": {"agree": 1, "disagree": 0}, "mean_difference": 0.0, "mean_absolute_difference_as_percent_of_the_mean_size": 0.0, "mean_absolute_difference_in_changes_between_members_as_percent_of_their_mean_size": 0.0}, "PBEsol against r²SCAN+rVV10": {"on_each_member's_sign": {"agree": 2, "disagree": 0}, "on_each_pair's_order": {"agree": 1, "disagree": 0}, "mean_difference": -0.005, "mean_absolute_difference_as_percent_of_the_mean_size": 4.8, "mean_absolute_difference_in_changes_between_members_as_percent_of_their_mean_size": 4.8}, "LDA against r²SCAN+rVV10": {"on_each_member's_sign": {"agree": 2, "disagree": 0}, "on_each_pair's_order": {"agree": 1, "disagree": 0}, "mean_difference": -0.02, "mean_absolute_difference_as_percent_of_the_mean_size": 6.3, "mean_absolute_difference_in_changes_between_members_as_percent_of_their_mean_size": 3.2}}}, {"quantity": "the polar shift in the film's middle, as a percentage of the crystal's", "methods_and_checks": ["Single points, in VASP unless another code is named, on r²SCAN+rVV10 structures that the learned potential PET-MAD searched, at 0 K with static nuclei. One-shot HSE06 is HSE06's energy and levels on r²SCAN+rVV10's orbitals, without self-consistency. It hasn't been checked against measurements. A search with twice the effort, from another seed, found a lower form, by over 0.02 J/m², in 3 of 34 films with an ending or moved ions that keep their phase. The largest gain was 0.09 J/m², or 8% of their mean surface energy. The records give the forms so found, but a film with no such start may have missed as much. With hydrogen on the faces, the levels depend on which of several nearly tied arrangements is lowest. In 33 of our first 94 watered films with several forms, those within 0.1 eV of each other differed by over 0.5 eV in the vacuum's step, and by up to 1.9 eV, or 30% of an ionisation energy."], "members": [{"member": "polar orthorhombic (Pca2₁), (001)", "note": "It has left its phase, as it was cut, and its middle fits the monoclinic (P2₁/c) crystal."}, {"member": "polar orthorhombic (Pca2₁), (010)", "note": "The bare film that its change counts from is only metastable, 0.40 J/m² over one that has left the phase, in r²SCAN+rVV10.", "r²SCAN+rVV10": 103.0}, {"member": "polar orthorhombic (Pca2₁), (100)", "note": "The bare film that its change counts from is only metastable, 0.04 J/m² over one that has left the phase, in r²SCAN+rVV10.", "r²SCAN+rVV10": 95.0}]}]}